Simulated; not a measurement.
{"formula": "Mg8PdBi2", "space_group": "C2/m", "property": "plasma frequency and Fermi velocity", "method": {"name": "r²SCAN", "program": "The DFT code and BoltzTraP2 26.3.1", "known_error": "In our tests on 28 metals, its plasma frequencies missed the measured ones by 13% in the median and were mostly too high, most of all in the magnets Fe and FeSn, at 1.7 and 2.6 times the measured."}, "notes": ["BoltzTraP2 interpolated the bands from 613 irreducible k-points. The sums over the Fermi surface are at 300 K, without spin–orbit coupling. The plasma frequency is Drude's, unscreened. All electrons are taken to have one mean free path λ, which isn't calculated. Correlations that make electrons heavier are left out."], "structure": {"cell": {"a": 20.761, "b": 4.427, "c": 5.883, "beta": 96.04}, "sites": [["Mg", "4i", 0.0708, 0, 0.6455], ["Mg", "4i", 0.1326, 0, 0.1488], ["Mg", "4i", 0.2382, 0, 0.8021], ["Mg", "4i", 0.47, 0, 0.7619], ["Pd", "2a", 0, 0, 0], ["Bi", "4i", 0.34, 0, 0.4806]], "relaxed_in": "r²SCAN", "starting_structure": "a calculated one from the Alexandria database"}, "values": {"plasma_frequency_eV": 3.7, "rms_fermi_velocity_1e5_m_per_s": 7.12, "resistivity_times_mean_free_path_1e-16_ohm_m2": 26.9, "lowest_plasma_frequency_eV": 2.51, "highest_plasma_frequency_eV": 4.21, "resistivity_times_mean_free_path_along_best_axis_1e-16_ohm_m2": 20.9, "resistivity_times_mean_free_path_along_worst_axis_1e-16_ohm_m2": 52.3}, "ground_state": {"method": "r²SCAN", "program": "dft", "energy_above_hull_meV_per_atom": 100, "magnetic_order": "none"}, "notes_on_the_results": {"notes": ["The plasma frequency is 4.21 eV at 27° from the normal to the ab plane, 4.13 along b and 2.51 at 12° from [10−1], with a root mean square of 3.70. On their own k-mesh, these sums have 0.25 states per eV and atom at the Fermi level.", "The resistivity times λ is 20.9 × 10⁻¹⁶ Ω m² at 28° from the normal to the ab plane, 22.3 along b and 52.3 at 13° from [10−1], with a harmonic mean of 26.9."]}, "run_times": {"this_property": ["r²SCAN single point with band energies, 5 runs (11 atoms, 196 k-points): from 12 s (bands at 95 k-points) to 28 s (bands at 613 k-points) on 16 vCPUs (AMD EPYC), summing to 99 s.", "BoltzTraP2, band interpolation and Boltzmann transport, 3 runs (11 atoms, 5 bands): from 4 s (95 irreducible k-points) to 5 s (613 irreducible k-points) on 4 vCPUs (Intel Xeon), summing to 13 s.", "Together these used 27 vCPU-minutes."]}}